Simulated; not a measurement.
{"property": "binding energies and charge levels of a defect pair", "host": "wurtzite GaN", "formula": "GaN", "space_group": "P6_3mc", "defect": "O on a site of N next to S on a site of N", "symbol": "O_N–S_N", "method": "The defects' values and the gaps are calculated by DFT, and not measured. The main ones are the hybrid HSE06's, with r²SCAN's beside them where those were obtained. The program is the DFT code, a plane-wave PAW code, at 420 eV, with one mean-value k-point in each supercell. In every functional the cell is held at r²SCAN's lattice, and the host's sites and the distances between them are r²SCAN's. At each charge r²SCAN relaxed many starts in the small cell (sites, bonds made or broken, spins and random moves), and the best of those in the main cell. HSE06 then relaxed the best few at the charges that might be stable, with further starts where a carrier might settle on one atom. Charged cells have Kumagai and Oba's correction (Phys. Rev. B 89, 195205), by our own code, with the static permittivity. Band edges are the perfect crystal's in the same functional, a hybrid's from a coarse mesh plus r²SCAN's change to a fine one, and they aren't shifted to the measured gap. As a check of the size, r²SCAN's lowest structures were relaxed again in the large cell. There is no spin–orbit coupling, dispersion term or vibrational energy. Each run's spin is collinear and fixed. Open shells with no net spin were tried only on dangling bonds in a covalent crystal, or where some moments had turned over by themselves. Holes on separate anions were mostly tried only with parallel spins, so their net spin is undecided.", "known_error": "Against 60 measured levels of pairs, most of them in Si and none a deep one in an oxide, this method's HSE06 missed by 0.09 eV on average and by at most 0.42, so close levels or spins may be in the wrong order, and 14 of the 60 came out metastable or at or beyond a band's edge. Against 18 measured binding energies HSE06 missed by 0.21 eV on average and by at most 0.74, nearly always binding too strongly. Other functionals' values weren't checked against measurements. Levels in wide-gap oxides and nitrides are probably less sure, since they move with the share of exact exchange. The large cell moved about 95% of r²SCAN's levels and bindings by 0.09 eV or less, though it tends to move a layered host's further. Searching 61 defects again, with three times the random moves, found a lower state in HSE06 for 5 of them, by 0.2 to 0.5 eV, and at 7 of 183 stable charges.", "definitions": "The two parts are nearest neighbours of their kinds of site, and an interstitial lies beside its partner or on an atom beside it. A binding energy is the separate parts' energy less the pair's, so it's positive where they attract. At a fixed charge the parts share it in the cheapest way that their counted states allow, which may leave a hole (h⁺) or an electron (e⁻) to the crystal. At a given Fermi level each has its own stable charge, and electrons come and go at that level. A neutral defect is the lowest of its neutral state and its charged ones with their carriers given to the crystal, at the band's edge or self-trapped. Each charge has the lowest sites, shape and spin that were found for it, so a level may join states on unlike sites. Levels are thermodynamic. Stable charges, structures and unlabelled values are HSE06's. A level at or just beyond an edge is of a localised state, and may lie inside the real gap, above all where HSE06's is too narrow. Another functional's values are for the same charges, from its own valence band, and may lie outside its own gap. They're left out where no such state was obtained in it, or its lowest isn't counted. A state isn't counted if a carrier has over 30% of its weight spread on the far half of the atoms, so shallow, hydrogen-like levels are missing, and such a donor or acceptor shows as charged across the gap. Nor is one in which the host breaks down at an extreme charge, by joining its anions with more holes than the parts bring or by further atoms leaving their sites, though most that have a milder charge's shape do count, as do most pairs with v_O at +2. Such states weren't searched in full. A state's energy is its cell's less the perfect cell's, with its electrons exchanged at the valence band's top and no reservoir for its atoms. Its nearest atoms are in Å from its middle. An atom's moment is the spin in its share of the cell, which can be a neighbour's dangling bond's. A small v is a vacancy.", "notes_with_values_in_HSE06_unless_they_name_another_method": [], "band_gap_eV": {"HSE06": 3.2, "r2SCAN": 2.35}, "binding_energies": {"at_fixed_charge": [{"reaction": "O_N(+1) + S_N(+1) → O_N–S_N(+2)", "binding_eV": {"HSE06": -0.43, "r2SCAN": -0.43, "r2SCAN_in_the_large_cell": -0.41}}, {"reaction": "O_N(+1) + S_N(+1) + 2 e⁻ → O_N–S_N(0)", "binding_eV": {"HSE06": -0.24}}], "by_fermi_level_in_HSE06": [{"fermi_level": "the valence band's top", "reaction": "O_N(+1) + S_N(+1) → O_N–S_N(+2)", "binding_eV": {"HSE06": -0.43}}, {"fermi_level": "mid-gap", "reaction": "O_N(+1) + S_N(+1) → O_N–S_N(+2)", "binding_eV": {"HSE06": -0.43}}, {"fermi_level": "the conduction band's bottom", "reaction": "O_N(+1) + S_N(+1) + 2 e⁻ → O_N–S_N(0)", "binding_eV": {"HSE06": -0.24}}], "between_neutral_defects_in_HSE06": {"binding_eV": {"HSE06": -0.24}, "with_their_carriers_in_the_crystal": ["O_N(+1)", "S_N(+1)"]}, "further_apart_in_r2SCAN": {"charge": 2, "about": "Some pairings beyond nearest neighbours, on the nearest pair's kinds of site, each relaxed once at its spin, with no search. A negative energy means that it's bound more strongly.", "pairings": [{"sites_apart_Å": 4.5, "energy_above_the_nearest_pair_eV": {"r2SCAN": -0.11}}, {"sites_apart_Å": 4.5, "energy_above_the_nearest_pair_eV": {"r2SCAN": -0.09}}]}}, "stable_charges_in_HSE06": [2, 0], "charge_transition_levels": [{"transition": "(+2/0)", "above_valence_band_eV": {"HSE06": 3.1, "r2SCAN": 2.52, "r2SCAN_in_the_large_cell": 2.52}, "below_conduction_band_in_HSE06_eV": 0.09}], "levels_of_metastable_charges_between": [{"transition": "(+1/0)", "above_valence_band_eV": {"HSE06": 2.92, "r2SCAN": 2.38}, "below_conduction_band_in_HSE06_eV": 0.28}], "parts_alone": {"O_N": {"stable_charges_in_HSE06": [1], "charge_transition_levels": []}, "S_N": {"stable_charges_in_HSE06": [1], "charge_transition_levels": []}}, "states": [{"method": "HSE06", "charge": 2, "stable_for_fermi_levels_eV": [0.0, 3.1], "net_spin_μB": 0, "structure": "One O lies on a 4-fold site of N, with 4 Ga at 1.96 to 2.05 Å. One S lies on a 4-fold site of N, with 4 Ga at 2.25 to 2.27 Å. Those two atoms are 3.19 Å apart.", "energy_eV": {"HSE06": -704.258}, "of_which_Kumagai_Oba_correction_eV": 0.781, "nearest_atoms": ["O 0.00 0.92 -1.30", "S 0.00 -0.92 1.30", "Ga 0.00 -1.01 -0.95", "Ga 1.67 1.87 -0.58", "Ga -1.66 1.87 -0.59", "Ga 0.00 0.92 -3.35", "Ga 0.00 1.19 2.10", "Ga -1.84 -2.00 2.08", "Ga 1.84 -2.00 2.08"]}, {"method": "HSE06", "charge": 1, "stable_for_fermi_levels_eV": null, "net_spin_μB": 1, "structure": "One O lies on a 4-fold site of N, with 4 Ga at 1.94 to 2.11 Å. One S lies on a 4-fold site of N, with 4 Ga at 2.26 to 2.32 Å. Those two atoms are 3.18 Å apart. Its largest moments, in μB, are 0.27 on Ga, 0.13 on O and 0.10 on Ga.", "energy_eV": {"HSE06": -700.971}, "of_which_Kumagai_Oba_correction_eV": 0.233}, {"method": "HSE06", "charge": 0, "stable_for_fermi_levels_eV": [3.1, 3.2], "net_spin_μB": 0, "structure": "One O lies 0.78 Å from a 4-fold site of N, with 3 Ga at 1.85 to 1.98 Å. One S lies on a 4-fold site of N, with 4 Ga at 2.22 to 2.49 Å and 1 O at 2.71 Å. Those two atoms are 2.71 Å apart. Of the host's other atoms, these have drawn together: Ga–Ga from 3.18 to 2.45 Å.", "energy_eV": {"HSE06": -698.051}, "of_which_Kumagai_Oba_correction_eV": 0, "nearest_atoms": ["O 1.31 -0.28 -0.21", "S -1.31 0.28 0.21", "Ga 1.75 0.14 -1.96", "Ga 1.73 -1.78 0.79", "Ga 0.85 1.29 0.92", "Ga -3.20 1.23 0.89", "Ga -1.40 -1.87 0.88", "Ga -1.39 0.21 -2.04", "N 0.16 -2.71 0.17"], "next_state_found": {"method": "HSE06", "higher_by_eV": {"HSE06": 0.09}, "net_spin_μB": 0, "structure": "One O lies 0.73 Å from a 4-fold site of N, with 3 Ga at 1.85 to 2.02 Å. One S lies on a 4-fold site of N, with 4 Ga at 2.26 to 2.39 Å. Those two atoms are 3.48 Å apart. Of the host's other atoms, these have drawn together: Ga–Ga from 3.18 to 2.52 Å."}}], "search": {"charges_tried": [-2, -1, 0, 1, 2, 3, 4], "r2SCAN_relaxations_in_the_small_cell": 357, "r2SCAN_relaxations_in_the_main_cell": 22, "HSE06_relaxations": 5}, "host_crystal": {"lattice": "relaxed in r²SCAN", "primitive_cell_Å": ["3.1830 0.0000 0.0000", "-1.5915 2.7566 0.0000", "0.0000 0.0000 5.1833"], "atoms_Å": ["Ga 0.0000 1.8377 0.0001", "Ga 1.5915 0.9189 2.5917", "N 0.0000 1.8377 1.9530", "N 1.5915 0.9189 4.5447"], "static_permittivity_in_r2SCAN_xx_yy_zz": [9.6, 9.6, 10.6], "supercells": {"small": {"atoms": 72, "nearest_image_Å": 9.9}, "main": {"atoms": 156, "nearest_image_Å": 12.6, "matrix": [[3, -1, 1], [-2, -3, 2], [1, -2, -2]], "k_point": [0.23, 0.27, 0.25]}, "large": {"atoms": 312, "nearest_image_Å": 16.4}}}, "run_times": ["search of many r²SCAN relaxations, four at a time, in the small cell, 11 runs (72 atoms): 372 to 1,079 s each on 16 vCPUs (AMD EPYC).", "r²SCAN relaxation, in the main cell, 27 runs: 49 to 206 s each on 8 vCPUs (AMD EPYC, Intel Xeon).", "HSE06 band edges, in the primitive cell (4 atoms): 11 s on 32 vCPUs (AMD EPYC).", "r²SCAN band edges, in the primitive cell, 2 runs (4 atoms): 6 to 9 s each on 32 vCPUs (AMD EPYC).", "HSE06 relaxation, in the main cell, 6 runs: 6 to 15 s each on one H100.", "r²SCAN relaxation, in the large cell: 58 s on 32 vCPUs (AMD EPYC).", "r²SCAN relaxation, in the large cell, 2 runs: 5 to 6 s each on one H100."]}